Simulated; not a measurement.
{"formula": "Gd3CuSiS7", "space_group": "P6_3", "property": "surface energy and band edges", "of": {"face": "(1 1 -2 0)", "termination": "Gd (out of GdS), with Gd at 0.51 Å, S (out of GdS) at 0.85 Å and S at 1.10 Å beneath it as cut"}, "method": {"name": "r²SCAN on a slab, with HSE06 for the band edges that are marked so", "program": "dft", "known_error": "Magnets with a gap are untested, and on ten faces of other crystals ionisation energies were on average 0.8 eV too low in r²SCAN and 0.4 eV off in HSE06, and up to 1.7 and 1.1 too low."}, "notes": ["The slab was started in the crystal's magnetic order, and no other was tried at the face.", "The band edges are the crystal's own, and leave out the face's states in the gap.", "The moments are sizes, for each element's outermost atoms, however deep those lie. Each is within a sphere whose radius is about 0.4 of its atom's shortest bond, so a change in that bond at the face changes the value by that alone.", "The cut isn't flat, but goes round some atoms.", "The cut breaks 16.2 Gd–S (2.81 to 3.01 Å) bonds per nm², for the two new faces together.", "The slab's atoms weren't shaken in DFT, so any distortion that orders the orbitals at the face may have been missed. In our tests with a U on six faces whose ions have a choice of orbitals, shaking lowered two surface energies, by 12 and 23%.", "The slab is bare and stoichiometric. A learned potential (PET-OMat, with Tb for Gd) chose its cut and starting positions, from which r²SCAN relaxed it, with its middle held. A reconstruction may have been missed.", "The remaining notes are on the crystal's structure and ground state.", "The gap in r²SCAN is typically 20 to 30% too narrow, by our tests.", "r²SCAN can choose the wrong magnetic order, or give one to a crystal that really has none."], "caution": "The crystal's structure or ground state is in some doubt; see the notes after the results.", "values": {"surface_energy_J_per_m2": 0.97, "ionisation_energy_eV": 4.21, "electron_affinity_eV": 2.3, "ionisation_energy_hse06_eV": 4.6, "electron_affinity_hse06_eV": 2.0, "gap_at_face_eV": 1.03, "filled_surface_states_above_valence_top_eV": 0.15, "empty_surface_states_below_conduction_bottom_eV": 0.73, "tensile_surface_stress_averaged_over_directions_N_per_m": 0.2, "outer_atoms_move_out_from_slab_middle_A": {"Gd": -0.6}, "moment_within_spheres_of_topmost_atoms_μB": {"Gd": 6.91}, "their_moment_within_spheres_in_the_crystal_μB": {"Gd": 6.97}}, "structure": {"cell": {"a": 9.976, "c": 5.72}, "sites": [["Gd", "6c", 0.1271, 0.3571, 0], ["Cu", "2a", 0, 0, 0.4634], ["Si", "2b", "1/3", "2/3", 0.5888], ["S", "2b", "1/3", "2/3", 0.2217], ["S", "6c", 0.0911, 0.2544, 0.4771], ["S", "6c", 0.1088, 0.5851, 0.7349]], "relaxed_in": "r²SCAN", "starting_structure": "a calculated one from the Materials Project", "slab": {"atoms": 120, "thickness_A": 24.9, "surface_cell": {"a": 5.72, "b": 17.28, "gamma": 90.0}}}, "ground_state": {"method": "r²SCAN", "program": "dft", "energy_above_hull_meV_per_atom": 0, "magnetic_order": "ferrimagnetic", "kind_of_order_is_decided_in_this_method": false}, "notes_on_the_results": {"notes": ["Another cut of this face gives 0.9 J/m².", "The remaining notes are on the crystal's structure and ground state.", "The magnetic order is undecided, since the lowest states are too close to rank with confidence.", "The gap depends on the order: in r²SCAN and on the same k-points, another state, with opposed spins and no net moment, has a gap that is 0.05 eV wider."]}, "run_times": {"this_property": ["The learned potential PET-OMat, first guess at the structure, which DFT may not use (24 atoms): 9 s on 4 vCPUs (Intel Xeon).", "The learned potential PET-OMat, screening and relaxations of candidate slabs, 5 runs: from 57 s (at most 96 atoms, 1 face) to 5.2 min (at most 96 atoms, 12 faces) on 16 vCPUs, summing to 13 min.", "r²SCAN relaxation in a fixed cell, 9 runs (spin-polarised, cell with vacuum): from 55 s (72 atoms, 3 k-points, 5 steps) to 12 min (120 atoms, 8 k-points, 6 steps) on 16 vCPUs, summing to 45 min.", "r²SCAN single point, 24 runs (spin-polarised): from 16 s (24 atoms, 36 k-points) to 10 min (72 atoms, 36 k-points, cell with vacuum) on 16 vCPUs, summing to 71 min.", "r²SCAN single point, 2 runs (spin-polarised, cell with vacuum): 35 min (120 atoms, 30 k-points) and 75 min (72 atoms, 36 k-points) on 32 vCPUs (Intel Xeon).", "r²SCAN single point with band energies, 4 runs (spin-polarised): from 16 s (24 atoms, 36 k-points, bands at 1 k-point) to 22 min (120 atoms, 10 k-points, bands at 18 k-points, cell with vacuum) on 16 vCPUs, summing to 40 min.", "HSE06 single point with band energies (24 atoms, 36 k-points, bands at 3 k-points, spin-polarised): 3.4 min on 32 vCPUs (Intel Xeon).", "HSE06 single point, 4 runs (spin-polarised, cell with vacuum): from 5.0 min (48 atoms, 6 k-points) to 19 min (48 atoms, 9 k-points) on 16 vCPUs, summing to 42 min.", "Together these used 117 vCPU-hours.", "These runs were for 7 cuts of its faces together."]}}